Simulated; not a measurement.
{"formula": "RhPt9Sn2", "space_group": "P4/mmm", "property": "plasma frequency and Fermi velocity", "method": {"name": "r²SCAN", "program": "The DFT code and BoltzTraP2 26.3.1", "known_error": "In our tests on 28 metals, its plasma frequencies missed the measured ones by 13% in the median and were mostly too high, most of all in the magnets Fe and FeSn, at 1.7 and 2.6 times the measured."}, "notes": ["BoltzTraP2 interpolated the bands from 4488 irreducible k-points. The sums over the Fermi surface are at 300 K, without spin–orbit coupling. The plasma frequency is Drude's, unscreened. All electrons are taken to have one mean free path λ, which isn't calculated. Correlations that make electrons heavier are left out.", "These are the figures of the magnetic order that is given, and can change much with that order.", "The remaining notes are on the crystal's structure and ground state.", "The magnetic orders were compared without spin–orbit coupling, which is strong on Rh, and can change which is lowest.", "r²SCAN can give a metal moments that are too large, or that the real one lacks, and can choose the wrong order."], "caution": "The crystal's structure or ground state is in some doubt; see the notes after the results.", "values": {"plasma_frequency_eV": 3.58, "rms_fermi_velocity_1e5_m_per_s": 3.01, "resistivity_times_mean_free_path_1e-16_ohm_m2": 13.7, "lowest_plasma_frequency_eV": 2.65, "highest_plasma_frequency_eV": 3.97, "resistivity_times_mean_free_path_along_best_axis_1e-16_ohm_m2": 11.7, "resistivity_times_mean_free_path_along_worst_axis_1e-16_ohm_m2": 21.1, "spin_polarisation_of_current_percent": 13}, "structure": {"cell": {"a": 3.985, "c": 12.022}, "sites": [["Rh", "1a", 0, 0, 0], ["Pt", "1c", 0.5, 0.5, 0], ["Pt", "2e", 0, 0.5, 0.5], ["Pt", "2h", 0.5, 0.5, 0.3314], ["Pt", "4i", 0, 0.5, 0.161], ["Sn", "2g", 0, 0, 0.3284]], "relaxed_in": "r²SCAN", "starting_structure": "a calculated one from the Alexandria database"}, "ground_state": {"method": "r²SCAN", "program": "dft", "energy_above_hull_meV_per_atom": 46, "magnetic_order": "ferromagnetic", "kind_of_order_is_decided_in_this_method": false}, "notes_on_the_results": {"notes": ["The plasma frequency is 3.97 eV in the ab plane and 2.65 along c, with a root mean square of 3.58.", "The resistivity times λ is 11.7 × 10⁻¹⁶ Ω m² in the ab plane and 21.1 along c, with a harmonic mean of 13.7.", "The mean plasma frequency is 2.70 eV for the majority spin and 2.36 eV for the minority spin, which add in squares. In these sums the two spins have 0.34 and 0.52 states per eV and atom, with root-mean-square velocities of 3.62 and 2.54 × 10⁵ m/s. With one relaxation time, the current's spin polarisation is 13%, in favour of the majority spin.", "The remaining notes are on the crystal's structure and ground state.", "The magnetic order is undecided, since the lowest states are too close to rank with confidence."]}, "run_times": {"this_property": ["r²SCAN single point with band energies, 26 runs (12 atoms, 512 k-points, spin-polarised): from 25 s (bands at 270 k-points) to 89 s (bands at 408 k-points) on 16 vCPUs, summing to 21 min.", "BoltzTraP2, band interpolation and Boltzmann transport, 5 runs (12 atoms, 22 bands): from 8 s (50 irreducible k-points) to 43 s (1,734 irreducible k-points) on 4 vCPUs (AMD EPYC), summing to 86 s.", "BoltzTraP2, band interpolation and Boltzmann transport (12 atoms, 22 bands, 4,488 irreducible k-points): 1.9 min on 32 vCPUs (AMD EPYC).", "Together these used 6.7 vCPU-hours."]}}